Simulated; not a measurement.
{"formula": "C7H7Cl2NO2S", "space_group": "P-1", "property": "effective masses", "method": {"name": "r²SCAN+rVV10 without spin–orbit coupling or phonons, as the bare bands' conductivity masses, averaged over each edge's carriers at 300 K", "program": "The DFT code and BoltzTraP2 26.3.1"}, "notes": ["A carrier's mass is the harmonic mean over directions.", "The distance to the next band is the least at one k-point, among the states within 0.1 eV of the edge.", "Coordinates of k are in the reciprocal axes of the conventional cell.", "The remaining notes are on the crystal's structure and ground state.", "In a crystal of molecules, the gap in r²SCAN+rVV10 was typically 35 to 45% narrower than by G₀W₀ in our tests."], "caution": "Some of these results are doubtful; see the notes after them.", "values": {"electron_mass_mₑ": 2.0, "electron_masses_by_direction_mₑ": {"at 21° from [11−1]": 1.1, "at 25° from [1−11]": 1.8, "at 22° from [011]": 11}, "electron_density_of_states_mass_mₑ": 2.4, "effective_density_of_conduction_states_at_300_K_per_cm3": 9.5e+19, "conduction_bottom_at": "zone-boundary point k = (0.5, 0.5, 0)", "distance_to_the_next_conduction_band_eV": 0.09, "hole_mass_mₑ": 8.9, "hole_masses_by_direction_mₑ": {"at 19° from b": 5.6, "at 20° from the normal to the bc plane": 8.3, "at 5° from the normal to the ab plane": 25}, "hole_density_of_states_mass_mₑ": 9.3, "effective_density_of_valence_states_at_300_K_per_cm3": 7.1e+20, "valence_top_at": "near k = (0.36, −0.06, 0.26)", "distance_to_the_next_valence_band_eV": 0.01}, "structure": {"cell": {"a": 5.089, "b": 8.243, "c": 10.827, "alpha": 79.57, "beta": 90.3, "gamma": 82.92}, "sites": [["C", "2i", 0.05, 0.269, 0.3448], ["C", "2i", 0.0617, 0.2836, 0.0875], ["C", "2i", 0.1002, 0.8186, 0.8412], ["C", "2i", 0.1049, 0.8252, 0.7115], ["C", "2i", 0.2163, 0.3686, 0.2727], ["C", "2i", 0.2211, 0.3764, 0.1432], ["C", "2i", 0.2469, 0.7814, 0.2674], ["H", "2i", 0.0465, 0.2622, 0.4455], ["H", "2i", 0.0705, 0.2878, -0.0128], ["H", "2i", 0.0998, 0.7531, 0.2036], ["H", "2i", 0.1609, 0.7905, 0.3581], ["H", "2i", 0.3271, 0.8955, 0.227], ["H", "2i", 0.3516, 0.4505, 0.0857], ["H", "2i", 0.3661, 0.4244, 0.4351], ["O", "2i", 0.3216, 0.3635, 0.6067], ["O", "2i", 0.371, 0.3891, 0.8304], ["N", "2i", 0.3828, 0.4481, 0.3396], ["S", "2i", 0.4883, 0.3811, 0.7111], ["Cl", "2i", 0.2836, 0.9403, 0.913], ["Cl", "2i", 0.2982, 0.9522, 0.6175]], "relaxed_in": "r²SCAN+rVV10", "starting_structure": "a measured one from the Crystallography Open Database"}, "ground_state": {"method": "r²SCAN+rVV10", "program": "dft", "energy_above_hull_meV_per_atom": 289, "magnetic_order": "none"}, "notes_on_the_results": {"notes": ["The remaining notes are on the crystal's structure and ground state.", "Its volume ends 7% smaller than in the measured structure from which it began. The calculation leaves out thermal and zero-point expansion."], "on_the_method": {"known_error": "We have no test on crystals of molecules or on bands as narrow as its holes', whose masses depend strongly on the functional, and whose real carriers often hop as small polarons."}}, "run_times": {"this_property": ["r²SCAN+rVV10 single point with band energies, 6 runs (40 atoms, 24 k-points): from 9 s (bands at 1 k-point) to 49 s (bands at 283 k-points) on 16 vCPUs (Intel Xeon), summing to 2.8 min.", "BoltzTraP2, band interpolation and Boltzmann transport (40 atoms, 4 bands, 574 irreducible k-points): 6 s on 4 vCPUs (Intel Xeon).", "Together these used 45 vCPU-minutes."]}}